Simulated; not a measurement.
{"property": "XPS core-level shifts at a defect", "host": "zinc-blende GaP", "formula": "GaP", "space_group": "F-43m", "defect": "Zn on a site of Ga", "symbol": "Zn_Ga(-1)", "charge": -1, "series": ["Core-level shifts of the host's atoms around a guest on a site of Ga in zinc-blende GaP"], "method": "Every value is calculated by DFT, and not measured, in the plane-wave PAW program VASP 6.6.1. The cell has 216 sites, on a lattice from r²SCAN in our DFT code, with one mean-value k-point, a cutoff of 410 eV, a finer grid for the density than usual and the PAW files Ga_GW, P_GW and Zn. The Ga that gets a hole has Ga_d_GW instead, whose d shell is in the valence, both with the hole and without, but not in the relaxation or the table of atoms. The start is the lowest state of this charge in an earlier search of many sites, shapes and spins, in r²SCAN and HSE06. Its relaxation is in the meta-GGA r²SCAN, as a closed shell. That state's bonds, charges and core levels are used to choose at most three atoms, within 5.5 Å of the defect. On that structure, r²SCAN, the screened hybrid HSE06 and the GGA PBEsol give each one's binding energy as the difference of two total energies (ΔSCF), without and with a whole core hole. Its electron leaves the cell, the valence electrons relax, and the atoms and the other core electrons are held. The hole has no spin, and there is no spin–orbit coupling. Such an energy holds a constant of the PAW file, so only its shift is given, from a reference in the same supercell. Our own code aligns each cell with the perfect one by its far atoms' core levels, and takes out the potential of a charged defect's images, as Kumagai and Oba's point charges (Phys. Rev. B 89, 195205) in the crystal's calculated static permittivity. Bader charges are from critic2, with the smooth valence density summed in the whole density's basins, so they can differ from all-electron ones. The warm-ups start from neutral atoms' density, which in a charged cell draws a harmless warning from VASP's mixer (BRMIX).", "definitions": "A positive shift is to a higher binding energy. It's that between two peaks of one sample, with one Fermi level, in the limit of few defects. A defect that moves the Fermi level also moves all the peaks together, which isn't counted. A charged defect's own potential is counted, with no screening by free carriers or by a nearby defect of the other sign. The initial-state part is from the Kohn–Sham core level in the ground state, and the screening part is the rest, which is negative where the electrons screen the hole better than at the reference. The final state is the one that an SCF with a closed shell reached, and there are no satellites, widths or intensities. Few atoms lie beside a dilute defect, so a shift doesn't show that its peak could be seen. A small v is a vacancy.", "lab_check": "This method missed its lab check, whose mark was a mean miss of 25%. On 36 shifts of a host's atom with one or two known bonds changed, r²SCAN's mean miss was 0.63 eV, or 56% of the measured shifts' mean size (59% in HSE06 and 52% in PBEsol). Of the 34 that were measured at 0.3 eV or more, it gave 33 the right sign and 1 almost no shift, but it gave the smaller shift of Si–H in silicon the wrong sign. All are lines of O, C, Si, Ge or As, so no metal's line was checked, and none was measured at a lone defect in a bulk crystal. They are of the same bond at a surface, at an interface or in a film, where its strain, screening and charge differ. Our shift was too large in 13 of the 14 where our defect was charged (mostly O–H), and too small in 15 of the 22 where it was neutral. On 6 shifts between two forms of a guest, mostly in heavily doped or implanted samples, r²SCAN's mean miss was 2.55 eV (89%), with every sign right. Most of that miss is from two shifts in SiO₂ between forms of opposite charge, which it made about 2.5 times too large.", "known_error": "In our tests in r²SCAN, a cell about twice as large moved 35 shifts at 16 charged defects by a mean 0.02 eV (1.5% of their mean size) and at most 0.08, and 12 shifts at 6 neutral ones by a mean 0.04 eV (6%) and at most 0.15, at a deep defect in silicon. A cutoff of 600 eV with harder PAW files for the light elements moved 20 shifts by a mean 0.01 eV (0.7%). Like atoms' core levels in the perfect cells differ by up to 0.04 eV, and mostly by under 0.01, so a shift of under 0.1 eV means little. Searching 61 defects again, with three times the random moves, found a lower state at 7 of their 183 stable charges (4%).", "notes": ["Zn's own line isn't given, as this defect is the reference for Zn's other forms in this crystal.", "With one k-point, atoms that should be alike beside a deep defect in silicon can differ in their places and shifts, and the most shifted of them is the one given. This host has shown the same error.", "In our tests on a few gas molecules, the frozen core of this PAW file for P made P 2p shifts about 8% larger than all-electron ΔSCF's in PySCF."], "lines": [{"line": "P 2p", "atom": "P2", "which": "the P whose bonds the defect changes most, or one of several such, which is on or near a site of its own, 2.3 Å from the nearest part of the defect", "neighbours_in_r²SCAN": "3 Ga at 2.34 Å and 1 Zn at 2.35 Å", "Bader_charge_in_r²SCAN_e": -0.8, "against": "the line of P in the perfect crystal", "shift_eV": {"r²SCAN": -0.61, "HSE06": -0.64, "PBEsol": -0.56}, "agreement_between_methods": "The three methods agree on the sign. They span 0.08 eV, or 13% of their mean size.", "parts_in_r²SCAN_eV": {"initial_state": -0.65, "screening": 0.04}, "alignment_and_images_included_in_r²SCAN_eV": -0.23, "reference_sites_in_r²SCAN": [{"neighbours": "4 Ga at 2.36 Å", "Bader_charge_e": -0.8}]}, {"line": "Ga 2p", "atom": "Ga13", "which": "of the Ga at and around the defect, the one with the largest initial-state shift, which is on or near a site of its own, 3.8 Å from the nearest part of the defect", "neighbours_in_r²SCAN": "4 P at 2.34 to 2.37 Å", "Bader_charge_in_r²SCAN_e": 0.8, "against": "the line of Ga in the perfect crystal", "shift_eV": {"r²SCAN": -0.34, "HSE06": -0.35, "PBEsol": -0.32}, "agreement_between_methods": "The three methods agree on the sign. They span 0.03 eV, or 9% of their mean size.", "parts_in_r²SCAN_eV": {"initial_state": -0.34, "screening": 0.0}, "alignment_and_images_included_in_r²SCAN_eV": -0.22, "reference_sites_in_r²SCAN": [{"neighbours": "4 P at 2.36 Å", "Bader_charge_e": 0.8}]}], "structure_in_r²SCAN": {"shape": "One Zn lies on a 4-fold site of Ga, with 4 P at 2.35 Å.", "largest_force_eV_per_Å": 0.02, "triplet_above_the_closed_shell_at_this_structure_and_k_point_eV": 2.12, "nearest_and_most_shifted_atoms": {"columns": "atom, x, y and z (Å from the defect's middle), Bader charge (e), and initial-state shift (eV; Ga 2p and P 2p) from its own site in the perfect crystal, or for one of the defect's own atoms from its reference. The initial-state shifts of Ga are rough here, with the d shell frozen, which has moved them by up to 0.6 eV, or more than their size", "rows": ["Zn1 0.000 0.000 0.000 +0.63 –", "P2 -1.357 -1.355 1.355 -0.80 -0.65", "P3 1.358 -1.353 -1.358 -0.80 -0.65", "P4 -1.353 1.358 -1.358 -0.80 -0.64", "P5 1.357 1.359 1.354 -0.80 -0.65", "Ga6 -0.025 -2.711 2.713 +0.80 -0.35", "Ga7 -2.713 -2.712 0.023 +0.80 -0.35", "Ga8 -2.713 -0.022 2.712 +0.80 -0.35", "Ga9 0.028 -2.710 -2.715 +0.80 -0.35", "Ga10 2.716 -2.711 -0.028 +0.80 -0.35", "Ga11 -2.711 2.716 -0.029 +0.80 -0.35", "Ga12 2.716 0.030 2.712 +0.80 -0.35", "Ga13 -2.713 0.029 -2.716 +0.80 -0.35", "Ga14 0.028 2.717 2.712 +0.80 -0.35", "Ga15 2.716 -0.022 -2.716 +0.80 -0.35", "Ga16 2.715 2.717 0.024 +0.80 -0.35"]}, "primitive_cell_Å": ["2.7260 -2.7260 0.0000", "-2.7260 0.0000 -2.7260", "2.7260 2.7260 0.0000"], "supercell_matrix": [[-3, -6, -3], [-3, 0, 3], [-3, 0, -3]], "nearest_image_Å": 16.4}, "run_times": ["r²SCAN relaxation in VASP, with core levels and a triplet's single point (216 atoms): 812 s on 16 vCPUs (AMD EPYC).", "r²SCAN relaxation of the perfect cell in VASP, with core levels (216 atoms): 505 s on 16 vCPUs (AMD EPYC).", "r²SCAN single point in VASP, and its Bader charges in critic2, 2 runs (216 atoms): 823 to 933 s each on 16 vCPUs (AMD EPYC, Intel Xeon).", "r²SCAN single points without a core hole and with each, in VASP, from a semilocal warm-up, 4 runs (216 atoms): 912 to 1,363 s each on 16 vCPUs (AMD EPYC, Intel Xeon).", "HSE06 single point without a core hole, in VASP, from a semilocal warm-up, 4 runs (216 atoms): 1,406 to 2,144 s each on 16 vCPUs (AMD EPYC).", "HSE06 single point with a core hole, in VASP, from a semilocal warm-up, 4 runs (216 atoms): 1,848 to 2,993 s each on 16 vCPUs (AMD EPYC, Intel Xeon).", "PBEsol single points without a core hole and with each, in VASP, from a semilocal warm-up, 4 runs (216 atoms): 366 to 703 s each on 16 vCPUs (AMD EPYC).", "PBEsol single point without a core hole, in VASP, from a semilocal warm-up (216 atoms): 176 s on 16 vCPUs (Intel Xeon)."]}